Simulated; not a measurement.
{"formula": "Cs4UBr7", "space_group": "C2/m", "property": "Bader charges", "method": {"name": "r²SCAN+U (U = 1 eV on uranium), with Bader's analysis of the density", "program": "our DFT code", "known_error": "In our tests on over 100 crystals, our DFT code's and VASP's mean charges of an element differed by 0.01 e in the median, and by about 0.3 e at most, in perchlorates, where our DFT code's match a calculation with all the electrons."}, "notes": ["Sites are numbered by element in the order of the structure's list, and are given only where an element's atoms differ by 0.05 e or more.", "A Bader charge is not an oxidation state: in a salt it's usually smaller, and in an alloy it also counts how the atoms share the space.", "Our own script averages the atoms' charges, and gives any maximum of the density on a bond between two like atoms of a non-metal or metalloid to those atoms.", "The values leave out spin–orbit coupling.", "The remaining notes are on the crystal's structure and ground state.", "The ground state's moments on uranium are the spins alone, without the orbital moments that spin–orbit coupling brings. The real moments on uranium, and their order, may be quite different, or they may vanish.", "In our tests on UO₂, CeO₂ and CeF₃, the gap in r²SCAN+U was about 1 to 3 eV too narrow (against the measured gaps in Chen and Kaltsoyannis, J. Phys. Chem. C 126, 11426, 2022; Lukens et al., Chemical Science, 2023; and Itoh et al., Journal of Luminescence, 2009).", "With spin–orbit coupling a gap in r²SCAN+U is usually too narrow, so it needn't be nearer the real one than the gap without.", "r²SCAN+U can choose the wrong magnetic order, or give one to a crystal that really has none."], "caution": "The crystal's structure or ground state is in some doubt; see the notes after the results.", "structure": {"cell": {"a": 18.198, "b": 5.939, "c": 12.343, "beta": 124.19}, "sites": [["Cs", "4i", 0.2681, 0, 0.6559], ["Cs", "4i", 0.4249, 0, 0.237], ["U", "2a", 0, 0, 0], ["Br", "2b", 0, 0.5, 0], ["Br", "4i", 0.078, 0, 0.2774], ["Br", "4i", 0.1714, 0, 0.036], ["Br", "4i", 0.3613, 0, 0.4591]], "relaxed_in": "r²SCAN+U (U = 1 eV on uranium)", "starting_structure": "a calculated one from the Alexandria database"}, "values": {"mean_charges_e": {"Cs": 0.86, "U": 2.0, "Br": -0.78}, "charges_of_unlike_sites_e": {"Br1": -0.75, "Br2": -0.75, "Br3": -0.76, "Br4": -0.84}, "mean_basin_volumes_Å3": {"Cs": 40.7, "U": 22.6, "Br": 44.5}}, "ground_state": {"method": "r²SCAN+U", "program": "our DFT code", "energy_above_hull_meV_per_atom": 51, "magnetic_order": "ferromagnetic", "kind_of_order_is_decided_in_this_method": false}, "notes_on_the_results": {"notes": ["The basins leave out 10% of the cell, where the density is under 0.001 electrons per bohr³.", "The remaining notes are on the crystal's structure and ground state.", "The magnetic order is undecided, since the lowest states are too close to rank with confidence."]}, "run_times": {"this_property": ["Our DFT code, r²SCAN+U single point with Bader charges (12 atoms, 80 k-points, spin-polarised): 35 s on 16 vCPUs (Intel Xeon)."]}}